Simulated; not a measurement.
{"formula": "LiV3O8", "space_group": "P2_1/m", "property": "the optical frequencies, with the atoms that move in each", "method": {"name": "lattice dynamics at Γ, starting from the crystal as relaxed in r²SCAN+D3", "program": "our DFT code", "run_in": "r²SCAN+D3", "as_run": ["Our DFT code calculated the vibrations at Γ by perturbation theory in r²SCAN+D3, for the relaxed crystal."], "in_general": "The harmonic frequencies at the zone centre of the primitive cell are calculated in the ground state's own method and magnetic order, for a metal or an insulator. They leave out the longitudinal shift, anharmonicity and the rest of the zone, so they can't show that a crystal is stable. Against 15 or more crystals' measurements, r²SCAN's and HSE06's highest frequency was typically 2 or 3% off, more if soft. Our DFT code gives the force constants, or VASP the forces on displaced atoms, from which our own scripts take them. The scripts impose the crystal's symmetry and the acoustic sum rule, and find the modes."}, "notes": ["Our DFT code calculated the vibrations at Γ by perturbation theory in r²SCAN+D3, for the relaxed crystal."], "values": {"lowest_optical_vibration_at_Γ_in_cm⁻¹": 36, "highest_vibration_at_Γ_without_the_longitudinal_shift_in_cm⁻¹": 1068}, "structure": {"cell": {"a": 6.589, "b": 3.539, "c": 11.672, "beta": 104.4}, "sites": [["Li", "2e", 0.186, 0.25, 0.1809], ["V", "2e", 0.6985, 0.25, 0.0383], ["V", "2e", 0.7303, 0.25, 0.3065], ["V", "2e", 0.8651, 0.25, 0.5806], ["O", "2e", 0.0549, 0.25, 0.4289], ["O", "2e", 0.1799, 0.25, 0.676], ["O", "2e", 0.3917, 0.25, 0.9582], ["O", "2e", 0.5032, 0.25, 0.2175], ["O", "2e", 0.6639, 0.25, 0.4496], ["O", "2e", 0.7558, 0.25, 0.6882], ["O", "2e", 0.8258, 0.25, 0.9372], ["O", "2e", 0.8785, 0.25, 0.1734]], "relaxed_in": "r²SCAN+D3", "starting_structure": "a calculated one from the Materials Project"}, "notes_on_the_results": {"notes": ["Optical vibrations at Γ in cm⁻¹, each with the element that has the largest share of its kinetic energy: 36 (90% Li), 36 (91% Li), 73 (74% V), 79 (56% O), 84 (66% V), 87 (51% V), 108 (72% V), 122 (63% V), 147 (74% V), 152 (49% O), 157 (52% V), 179 (66% V), 195 (66% Li), 195 (39% Li), 201 (38% Li), 218 (87% O), 220 (51% O), 222 (62% O), 227 (57% O), 238 (69% O), 245 (84% O), 247 (84% O), 251 (92% O), 254 (70% O), 265 (66% O), 265 (81% O), 272 (80% O), 275 (69% O), 276 (88% O), 285 (72% O), 289 (79% O), 292 (80% O), 317 (82% O), 320 (91% O), 320 (92% O), 321 (71% O), 323 (90% O), 327 (77% O), 347 (60% O), 385 (49% O), 387 (72% O), 402 (56% O), 413 (59% Li), 457 (82% O), 470 (86% O), 473 (94% O), 488 (89% O), 491 (89% O), 515 (95% O), 516 (85% O), 530 (84% O), 534 (84% O), 550 (99% O), 575 (76% O), 602 (69% O), 640 (98% O), 640 (65% O), 676 (98% O), 724 (87% O), 731 (81% O), 749 (97% O), 813 (75% O), 835 (83% O), 982 (76% O), 997 (76% O), 1011 (75% O), 1016 (75% O), 1054 (74% O), 1068 (74% O). In a polar crystal these are the transverse frequencies.", "Each element's frequency in cm⁻¹, if one of its atoms moved in every primitive cell, all in step, with the other atoms held, as a root mean square over sites and directions: Li 270, V 419 and O 518. That leaves out the forces between an atom and its own copies, the nearest 3.5 Å away, so an atom that moved alone could be far faster. The root mean square of all the frequencies at Γ, with the three acoustic ones as zero, is 479 cm⁻¹."]}, "run_times": {"this_calculation": ["Our DFT code, r²SCAN+D3 DFPT Γ-point phonons with their ground state (24 atoms, 60 k-points): 35 s on 16 vCPUs (AMD EPYC)."]}}